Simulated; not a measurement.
{"formula": "Ba2CuWO6", "space_group": "I4/mmm", "property": "orbital make-up of the electronic states", "method": {"name": "r²SCAN, with Löwdin's projections of the states", "program": "our DFT code", "known_error": "In our tests on 61 crystals, our DFT code and VASP agreed within 0.05 eV on a centre and 1 point on a share nine times in ten, but another choice of orbitals often changes a share by 10 to 60% of itself, and typically moves a centre by 0.1 eV, or by 0.3 for an early metal's d and 0.7 for a metal's p."}, "notes": ["Our DFT code projects the states on free atoms' orbitals, made orthogonal by Löwdin's method, and our own script averages over energy, so counts and shares are approximate.", "A shell's centre is the mean energy of the middle 80% of its filled states, over all its element's atoms, and its marks are the means around their 10% and 90% points. Its count includes its share of the bonds, so a formally empty shell has one too.", "What a shell has below the lowest energy that is counted, as in the 2s bands of N, O and F, is left out, so its count can be short.", "Energies are from the valence-band top, and states are counted down to −12 eV, or −17 for Ba 5p. A shell may have gaps between its marks, so its centre is a mean and needn't be a level. Weight in a distant band can pull a mark far out, and the centre too.", "The shares of the highest filled and the lowest empty state are means over any states that are degenerate with them. Those within 0.3 eV can differ, since a flatter band nearby can outweigh that state.", "The rest of the states lies in shells that aren't named, such as most elements' outer s, or in no orbital, as between the atoms. Most metals' empty p shells aren't projected on, so their neighbours' counts and shares take in part of that weight.", "The empty d shell of Ba is projected on for the shares, and not for the counts.", "The d shell of Ba is wide enough to take in part of the neighbours' states, so its weight in the filled states can be too high.", "These states are calculated without spin–orbit coupling, which would split Ba 5p and W 5d.", "The remaining notes are on the crystal's structure and ground state.", "A measured crystal that otherwise matches it is reported with a distortion to a lower symmetry, which the calculated one lacks.", "r²SCAN can choose the wrong magnetic order, or give one to a crystal that really has none."], "caution": "The crystal's structure or ground state is in some doubt; see the notes after the results.", "values": {"filled_shells": {"Ba 5p": {"electrons_per_atom": 5.9, "centre_eV": -10.88, "lower_mark_eV": -11.2, "upper_mark_eV": -9.4}, "Cu 3d": {"electrons_per_atom": 9.2, "centre_eV": -2.08, "lower_mark_eV": -4.3, "upper_mark_eV": -0.5}, "W 5d": {"electrons_per_atom": 3.1, "centre_eV": -4.6, "lower_mark_eV": -6.2, "upper_mark_eV": -3.2}, "O 2p": {"electrons_per_atom": 5.1, "centre_eV": -2.64, "lower_mark_eV": -5.3, "upper_mark_eV": -0.8}}, "shares_within_0.3_eV_of_the_valence_band_top_percent": {"Cu 3d": 53, "O 2p": 42, "W 5d": 1, "the rest": 4}, "shares_within_0.3_eV_of_the_conduction_band_bottom_percent": {"Cu 3d": 63, "O 2p": 28, "W 5d": 3, "the rest": 6}, "shares_of_the_highest_filled_state_percent": {"Cu 3d": 50, "O 2p": 47, "the rest": 3}, "shares_of_the_lowest_empty_state_percent": {"Cu 3d": 65, "O 2p": 23, "W 5d": 4, "the rest": 8}}, "structure": {"cell": {"a": 5.543, "c": 8.779}, "sites": [["Ba", "4d", 0, 0.5, 0.25], ["Cu", "2a", 0, 0, 0], ["W", "2b", 0, 0, 0.5], ["O", "4e", 0, 0, 0.2821], ["O", "8h", 0.2536, 0.2536, 0]], "relaxed_in": "r²SCAN", "starting_structure": "a calculated one from the Materials Project"}, "ground_state": {"method": "r²SCAN", "program": "our DFT code", "energy_above_hull_meV_per_atom": 12, "magnetic_order": "antiferromagnetic"}, "notes_on_the_results": {"notes": ["The highest energy at which Ba 5p holds most of the states is −10.54 eV, and the next band begins 4.00 eV above that.", "The remaining notes are on the crystal's structure and ground state.", "Without a U, the gap in r²SCAN of a compound with moments on an open d shell can be several times too narrow."]}, "run_times": {"this_property": ["Our DFT code, r²SCAN single point with density of states, 2 runs (20 atoms, 6×6×6 k-mesh, 12×12×12 k-mesh for the density of states, spin-polarised): 3.0 to 3.4 min each on 16 vCPUs (AMD EPYC).", "Of these, the runs added for the analysis of the shells (methods run: r²SCAN) used 55 vCPU-minutes.", "Of these, the runs added for the analysis of the band edges (methods run: r²SCAN) used 49 vCPU-minutes.", "A calculation may also rest on runs that weren't added for it."]}}